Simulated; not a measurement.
{"material": "NiZn on GaN(10-10)", "family": "contacts to nitride semiconductors", "design": {"semiconductor": "GaN", "face": "(10-10)", "contact": "NiZn"}, "name": "NiZn on GaN(10-10)", "semiconductor": "GaN", "semiconductor_face": "(10-10)", "contact": "NiZn", "contact_structure": "relaxed from COD 1538139", "contact_space_group": "P4/mmm", "spin": "none, so any magnetic order is left out", "terminating_element": null, "segregated_element": null, "method": "Periodic cells of alternating semiconductor and contact, each with two interfaces and its own orientation of the contact, which takes the strain. The learned potential PET-MAD chose each cell's endings and arrangement. Our DFT code then relaxed all but the semiconductor's middle in r²SCAN (PAW, 480 eV). A barrier joins r²SCAN's Fermi level to the bulk's HSE06 band edges through the electrostatic potential in that middle, with spin–orbit coupling in the valence edge. It and the interface energy are means of the cell's two interfaces. The interface energy is against the bulk semiconductor and the strained contact, whose strain energy is the learned potential's, at the chemical potentials given, which are in the middle of any range that is left free, and against the pure element for any added atoms. That with no reservoir has each cell at the potentials that favour it least, of those that the two crystals allow. A relaxation has settled once its forces are under 0.12 eV/Å and the next step promises under 0.03 eV, or once they are under 0.35 eV/Å and two steps have gained under 0.03 eV.", "check_against_measurements": {"summary": "This method failed its comparison with measurements on such contacts. Against published electron barriers of 13 contacts on GaN and AlN, it was 1.16 eV off (root mean square), though studies of n-type and p-type layers differ by more than that among themselves. Within one study, the difference between two contacts was 1.00 eV off, which is worse than the 0.42 eV of predicting none. AlGaN₂, BN, most compounds and interface energies are unchecked. That comparison came before the search was made to favour stoichiometric faces, and a rerun of most of its cases was still worse than predicting none. The calculated gaps of GaN and AlN are 3.15 and 5.61 eV, against a measured 3.43 (Liu et al., MRS Proceedings) and 6.02 (Physical Review B 82, 075208, 2010). So these values are this method's, and aren't known to be a real contact's.", "properties": {}}, "notes": ["every interface is clean and at 0 K; the search lets the outer 3 to 4 Å of each crystal mix, which for a reactive metal can take up most or all of the contact, as that may be only 11 Å thick", "the search is short and can miss the lowest arrangement, and the barriers have no image lowering or band bending", "the k-mesh is shifted to leave out the zone's centre, so states at a band's very edge aren't sampled; a negative barrier means that the Fermi level lies in the band, and its size is rough", "VASP supplied the band edges' small steps from the k-mesh to the true extrema, and the spin–orbit shift", "in choosing the cells, any more or less N than a stoichiometric face has was priced at whichever end of the semiconductor's range of chemical potentials favours it least"], "electron_barrier_eV": 1.13, "hole_barrier_eV": 2.02, "hse06_band_gap_eV": 3.15, "interface_energy_J_per_m2": 1.69, "interface_energy_with_no_reservoir_J_per_m2": 1.95, "values_are": "means over the cells", "cells_without_a_result": 0, "barrier_standard_error_eV": 0.16, "barrier_standard_error_is": "from the 0.27 eV by which such a contact's cells usually scatter", "chemical_potentials_against_the_elements_eV": {"Ga": -0.65, "N": -0.65, "Ni": -0.25, "Zn": -0.25}, "cells": [{"contact_face": "(001)", "contact_strains_percent": [1.5, -3.3], "area_angstrom2": 49.7, "formula": "Ga48N48Ni28Zn35", "electron_barrier_eV": 1.11, "hole_barrier_eV": 2.04, "interface_energy_J_per_m2": 1.68, "k_mesh": [4, 4, 1], "largest_force_eV_per_angstrom": 0.075, "relaxation_settled": true, "thickest_mixed_layer_angstrom": 0.0, "contact_atoms": 63, "contact_atoms_over_3.6_angstrom_from_the_semiconductors": 49, "structure_from_the_learned_potential": {"lattice_angstrom": [[3.188, 5.194, 0.0], [-6.377, 5.194, 0.0], [0.916, -4.067, 37.446]], "species": ["Zn", "Zn", "Zn", "Zn", "Zn", "Zn", "Zn", "Ni", "Ni", "Ni", "Ni", "Ni", "Ni", "Ni", "Zn", "Zn", "Zn", "Zn", "Zn", "Zn", "Zn", "N", "N", "N", "Ga", "Ga", "Ga", "Ga", "Ga", "N", "Ga", "N", "N", "N", "N", "Ga", "N", "Ga", "Ga", "N", "N", "N", "Ga", "Ga", "Ga", "Ga", "N", "Ga", "N", "Ga", "N", "Ga", "N", "Ga", "N", "Ga", "N", "Ga", "N", "Ga", "N", "Ga", "N", "Ga", "N", "Ga", "N", "Ga", "N", "Ga", "N", "Ga", "N", "Ga", "N", "Ga", "N", "Ga", "N", "Ga", "N", "Ga", "N", "Ga", "N", "Ga", "N", "Ga", "N", "Ga", "N", "Ga", "N", "Ga", "Ga", "Ga", "N", "N", "N", "Ga", "Ga", "N", "Ga", "N", "N", "N", "Ga", "N", "N", "Ga", "Ga", "Ga", "Ga", "Ga", "N", "N", "N", "Zn", "Zn", "Zn", "Zn", "Zn", "Zn", "Zn", "Ni", "Ni", "Ni", "Ni", "Ni", "Ni", "Ni", "Zn", "Zn", "Zn", "Zn", "Zn", "Zn", "Zn", "Ni", "Ni", "Ni", "Ni", "Ni", "Ni", "Ni", "Zn", "Zn", "Zn", "Zn", "Zn", "Zn", "Zn", "Ni", "Ni", "Ni", "Ni", "Ni", "Ni", "Ni"], "cartesian_positions_angstrom": [[1.539, 2.923, -15.529], [-2.067, 3.687, -15.491], [-1.223, 7.36, -15.492], [-3.454, 5.881, -15.479], [0.148, 5.158, -15.479], [-0.758, 1.436, -15.472], [-2.538, 9.606, -15.466], [1.955, 4.696, -13.908], [-5.272, 6.35, -13.893], [0.576, 7.069, -13.868], [-3.856, 3.965, -13.867], [-3.041, 7.741, -13.831], [-0.251, 3.28, -13.823], [-1.654, 5.528, -13.778], [-2.526, 9.652, -12.438], [-0.783, 1.343, -12.349], [0.189, 5.245, -12.332], [-3.502, 5.834, -12.32], [-2.011, 3.566, -12.135], [1.539, 2.892, -12.086], [-1.325, 7.435, -12.039], [-1.592, 8.355, -10.158], [-1.617, 3.263, -10.118], [1.594, 3.235, -10.11], [1.608, 5.172, -10.091], [-4.771, 5.125, -10.085], [-1.571, 5.186, -10.017], [-0.005, 2.599, -9.238], [-3.193, 7.778, -9.226], [0.018, 0.633, -9.194], [0.007, 7.796, -9.198], [-3.192, 5.821, -9.181], [0.022, 5.842, -9.16], [-0.007, 3.225, -7.376], [-3.186, 8.422, -7.375], [-3.186, 10.378, -7.335], [-3.192, 3.233, -7.354], [0.006, 5.177, -7.316], [-3.189, 5.182, -7.315], [1.599, 5.828, -6.43], [-1.593, 5.83, -6.429], [-4.784, 5.832, -6.432], [-4.784, 7.789, -6.448], [-1.598, 7.787, -6.438], [-1.593, 2.591, -6.438], [-1.594, 5.192, -4.584], [-1.594, 3.237, -4.604], [-4.783, 5.193, -4.586], [-1.596, 8.432, -4.603], [1.596, 5.19, -4.585], [1.593, 3.236, -4.609], [-3.188, 2.599, -3.682], [0.0, 5.836, -3.682], [-3.188, 7.792, -3.682], [-3.188, 5.836, -3.682], [0.0, 2.599, -3.682], [0.0, 0.642, -3.682], [0.0, 5.196, -1.841], [0.0, 3.239, -1.841], [-3.188, 5.196, -1.841], [-3.188, 3.239, -1.841], [0.0, 0.002, -1.841], [-3.188, 8.433, -1.841], [-1.594, 2.599, -0.92], [1.594, 5.836, -0.92], [-1.594, 7.792, -0.92], [-1.594, 5.836, -0.92], [1.594, 2.599, -0.92], [-4.783, 5.836, -0.92], [1.594, 5.196, 0.92], [1.594, 3.239, 0.92], [-1.594, 5.196, 0.92], [-1.594, 3.239, 0.92], [-4.783, 5.196, 0.92], [-1.594, 8.433, 0.92], [0.0, 2.599, 1.841], [0.0, 0.642, 1.841], [-3.188, 2.599, 1.841], [0.0, 5.836, 1.841], [-3.188, 7.792, 1.841], [-3.188, 5.836, 1.841], [0.0, 0.002, 3.682], [-3.188, 8.433, 3.682], [0.0, 5.196, 3.682], [0.0, 3.239, 3.682], [-3.188, 5.196, 3.682], [-3.188, 3.239, 3.682], [1.595, 2.597, 4.584], [-4.783, 5.836, 4.603], [-1.595, 2.599, 4.587], [1.593, 5.837, 4.602], [-1.592, 7.79, 4.586], [-1.595, 5.835, 4.608], [-4.781, 5.196, 6.438], [1.59, 5.198, 6.439], [-1.596, 5.2, 6.448], [-1.588, 8.434, 6.43], [1.596, 3.241, 6.43], [-1.595, 3.243, 6.432], [-3.181, 7.784, 7.316], [0.001, 2.595, 7.316], [-0.003, 0.645, 7.355], [0.004, 7.79, 7.335], [-3.195, 5.832, 7.376], [0.002, 5.835, 7.376], [-3.164, 8.452, 9.16], [-3.182, 10.405, 9.199], [-0.002, 3.237, 9.182], [-3.169, 3.244, 9.193], [-0.005, 5.194, 9.226], [-3.194, 5.208, 9.238], [-4.757, 7.796, 10.016], [-1.581, 2.544, 10.086], [-1.578, 7.782, 10.09], [-1.595, 5.844, 10.111], [-4.805, 5.873, 10.119], [1.595, 5.772, 10.16], [1.865, 4.856, 12.041], [-1.652, 5.505, 12.086], [-5.205, 6.178, 12.134], [-0.314, 3.253, 12.319], [-3.004, 7.859, 12.332], [-3.971, 3.958, 12.348], [0.66, 7.07, 12.435], [1.534, 2.947, 13.779], [-3.439, 5.894, 13.821], [0.147, 5.16, 13.83], [-2.612, 9.682, 13.866], [-0.669, 1.386, 13.866], [-2.083, 3.768, 13.891], [-1.234, 7.31, 13.904], [0.65, 7.025, 15.467], [-3.945, 4.048, 15.473], [-3.038, 7.77, 15.48], [-0.265, 3.3, 15.482], [-5.254, 6.298, 15.491], [1.967, 4.778, 15.493], [-1.649, 5.535, 15.528], [-1.189, 7.397, 17.097], [-2.561, 9.62, 17.096], [-0.729, 1.451, 17.096], [-2.106, 3.671, 17.098], [-3.469, 5.904, 17.112], [1.542, 2.938, 17.123], [0.177, 5.166, 17.106], [-1.643, 5.536, 18.724], [-3.008, 7.763, 18.726], [1.998, 4.794, 18.722], [0.628, 7.019, 18.721], [-3.924, 4.05, 18.723], [-5.286, 6.277, 18.728], [-0.282, 3.312, 18.72], [-1.191, 7.379, 20.35], [-2.557, 9.614, 20.337], [-0.736, 1.454, 20.323], [-2.099, 3.681, 20.338], [-3.462, 5.913, 20.347], [1.539, 2.942, 20.35], [0.184, 5.16, 20.35]]}, "structure_relaxed_in_r2scan": {"lattice_angstrom": [[3.188, 5.194, 0.0], [-6.377, 5.194, 0.0], [0.942, -4.125, 37.478]], "species": ["Zn", "Zn", "Zn", "Zn", "Zn", "Zn", "Zn", "Ni", "Ni", "Ni", "Ni", "Ni", "Ni", "Ni", "Zn", "Zn", "Zn", "Zn", "Zn", "Zn", "Zn", "N", "N", "N", "Ga", "Ga", "Ga", "Ga", "Ga", "N", "Ga", "N", "N", "N", "N", "Ga", "N", "Ga", "Ga", "N", "N", "N", "Ga", "Ga", "Ga", "Ga", "N", "Ga", "N", "Ga", "N", "Ga", "N", "Ga", "N", "Ga", "N", "Ga", "N", "Ga", "N", "Ga", "N", "Ga", "N", "Ga", "N", "Ga", "N", "Ga", "N", "Ga", "N", "Ga", "N", "Ga", "N", "Ga", "N", "Ga", "N", "Ga", "N", "Ga", "N", "Ga", "N", "Ga", "N", "Ga", "N", "Ga", "N", "Ga", "Ga", "Ga", "N", "N", "N", "Ga", "Ga", "N", "Ga", "N", "N", "N", "Ga", "N", "N", "Ga", "Ga", "Ga", "Ga", "Ga", "N", "N", "N", "Zn", "Zn", "Zn", "Zn", "Zn", "Zn", "Zn", "Ni", "Ni", "Ni", "Ni", "Ni", "Ni", "Ni", "Zn", "Zn", "Zn", "Zn", "Zn", "Zn", "Zn", "Ni", "Ni", "Ni", "Ni", "Ni", "Ni", "Ni", "Zn", "Zn", "Zn", "Zn", "Zn", "Zn", "Zn", "Ni", "Ni", "Ni", "Ni", "Ni", "Ni", "Ni"], "cartesian_positions_angstrom": [[1.525, 2.962, -15.542], [-2.078, 3.738, -15.495], [-1.26, 7.38, -15.493], [-3.482, 5.904, -15.472], [0.122, 5.19, -15.47], [-0.793, 1.467, -15.482], [-2.555, 9.643, -15.463], [1.935, 4.731, -13.899], [-5.311, 6.389, -13.904], [0.552, 7.105, -13.881], [-3.871, 3.981, -13.864], [-3.065, 7.77, -13.827], [-0.262, 3.312, -13.824], [-1.684, 5.559, -13.748], [-2.534, 9.701, -12.452], [-0.823, 1.368, -12.357], [0.166, 5.286, -12.323], [-3.551, 5.846, -12.318], [-2.012, 3.591, -12.125], [1.519, 2.92, -12.096], [-1.366, 7.451, -12.019], [-1.581, 8.338, -10.133], [-1.613, 3.282, -10.104], [1.602, 3.242, -10.118], [1.62, 5.188, -10.113], [-4.75, 5.116, -10.104], [-1.555, 5.208, -10.014], [0.005, 2.605, -9.248], [-3.195, 7.779, -9.224], [0.034, 0.636, -9.204], [0.02, 7.799, -9.188], [-3.185, 5.824, -9.17], [0.043, 5.85, -9.146], [-0.0, 3.223, -7.373], [-3.184, 8.424, -7.368], [-3.18, 10.378, -7.353], [-3.186, 3.234, -7.339], [0.014, 5.174, -7.321], [-3.184, 5.181, -7.321], [1.608, 5.828, -6.431], [-1.586, 5.83, -6.43], [-4.781, 5.832, -6.435], [-4.781, 7.788, -6.449], [-1.595, 7.787, -6.438], [-1.586, 2.59, -6.438], [-1.594, 5.191, -4.589], [-1.593, 3.236, -4.599], [-4.784, 5.193, -4.593], [-1.595, 8.432, -4.599], [1.598, 5.19, -4.591], [1.594, 3.235, -4.604], [-3.188, 2.599, -3.682], [0.0, 5.836, -3.682], [-3.188, 7.792, -3.682], [-3.188, 5.836, -3.682], [0.0, 2.599, -3.682], [0.0, 0.642, -3.682], [0.0, 5.196, -1.841], [0.0, 3.239, -1.841], [-3.188, 5.196, -1.841], [-3.188, 3.239, -1.841], [0.0, 0.002, -1.841], [-3.188, 8.433, -1.841], [-1.594, 2.599, -0.92], [1.594, 5.836, -0.92], [-1.594, 7.792, -0.92], [-1.594, 5.836, -0.92], [1.594, 2.599, -0.92], [-4.783, 5.836, -0.92], [1.594, 5.196, 0.92], [1.594, 3.239, 0.92], [-1.594, 5.196, 0.92], [-1.594, 3.239, 0.92], [-4.783, 5.196, 0.92], [-1.594, 8.433, 0.92], [0.0, 2.599, 1.841], [0.0, 0.642, 1.841], [-3.188, 2.599, 1.841], [0.0, 5.836, 1.841], [-3.188, 7.792, 1.841], [-3.188, 5.836, 1.841], [0.0, 0.002, 3.682], [-3.188, 8.433, 3.682], [0.0, 5.196, 3.682], [0.0, 3.239, 3.682], [-3.188, 5.196, 3.682], [-3.188, 3.239, 3.682], [1.594, 2.597, 4.589], [-4.782, 5.836, 4.598], [-1.596, 2.599, 4.592], [1.593, 5.838, 4.597], [-1.592, 7.791, 4.592], [-1.595, 5.836, 4.603], [-4.781, 5.199, 6.439], [1.588, 5.201, 6.437], [-1.598, 5.203, 6.448], [-1.589, 8.437, 6.431], [1.595, 3.244, 6.427], [-1.6, 3.247, 6.431], [-3.184, 7.786, 7.323], [-0.004, 2.598, 7.317], [-0.005, 0.652, 7.339], [0.0, 7.796, 7.349], [-3.194, 5.836, 7.371], [-0.001, 5.843, 7.366], [-3.164, 8.47, 9.148], [-3.178, 10.421, 9.191], [-0.013, 3.253, 9.162], [-3.169, 3.257, 9.198], [-0.015, 5.208, 9.223], [-3.193, 5.226, 9.247], [-4.766, 7.832, 10.014], [-1.577, 2.55, 10.096], [-1.584, 7.812, 10.11], [-1.596, 5.864, 10.115], [-4.808, 5.909, 10.096], [1.597, 5.773, 10.139], [1.853, 4.845, 12.024], [-1.644, 5.518, 12.093], [-5.17, 6.178, 12.117], [-0.322, 3.24, 12.31], [-2.984, 7.865, 12.332], [-3.985, 3.942, 12.362], [0.683, 7.079, 12.442], [1.537, 2.942, 13.747], [-3.43, 5.894, 13.821], [0.146, 5.158, 13.825], [-2.616, 9.691, 13.865], [-0.658, 1.373, 13.873], [-2.085, 3.764, 13.88], [-1.216, 7.301, 13.917], [0.667, 7.022, 15.466], [-3.95, 4.039, 15.468], [-3.031, 7.772, 15.47], [-0.259, 3.293, 15.469], [-5.239, 6.303, 15.494], [1.955, 4.75, 15.49], [-1.65, 5.516, 15.538], [-1.183, 7.384, 17.091], [-2.564, 9.623, 17.094], [-0.724, 1.432, 17.089], [-2.109, 3.656, 17.104], [-3.467, 5.892, 17.112], [1.548, 2.926, 17.134], [0.183, 5.164, 17.103], [-1.635, 5.522, 18.741], [-3.002, 7.751, 18.733], [2.0, 4.779, 18.74], [0.628, 7.0, 18.745], [-3.927, 4.033, 18.732], [-5.282, 6.264, 18.754], [-0.282, 3.295, 18.717], [-1.191, 7.363, 20.379], [-2.552, 9.592, 20.369], [-0.735, 1.441, 20.342], [-2.092, 3.667, 20.366], [-3.456, 5.895, 20.371], [1.534, 2.928, 20.385], [0.187, 5.126, 20.384]]}}, {"contact_face": "(100)", "contact_strains_percent": [-0.3, -3.4], "area_angstrom2": 33.1, "formula": "Ga32N32Ni20Zn24", "electron_barrier_eV": 1.18, "hole_barrier_eV": 1.97, "interface_energy_J_per_m2": 1.71, "k_mesh": [6, 6, 1], "largest_force_eV_per_angstrom": 0.078, "relaxation_settled": true, "thickest_mixed_layer_angstrom": 0.0, "contact_atoms": 44, "contact_atoms_over_3.6_angstrom_from_the_semiconductors": 36, "structure_from_the_learned_potential": {"lattice_angstrom": [[3.188, 5.194, 0.0], [-3.188, 5.194, 0.0], [0.014, -5.191, 38.432]], "species": ["Zn", "Zn", "Zn", "Zn", "Ni", "Ni", "Ni", "Ni", "Zn", "Zn", "Zn", "Zn", "N", "N", "Ga", "Ga", "Ga", "Ga", "N", "N", "N", "N", "Ga", "Ga", "N", "N", "Ga", "Ga", "Ga", "N", "Ga", "N", "Ga", "N", "Ga", "N", "Ga", "N", "Ga", "N", "Ga", "N", "Ga", "N", "Ga", "N", "Ga", "N", "Ga", "N", "Ga", "N", "Ga", "N", "Ga", "N", "Ga", "N", "Ga", "N", "Ga", "Ga", "N", "N", "Ga", "Ga", "N", "N", "N", "N", "Ga", "Ga", "Ga", "Ga", "N", "N", "Zn", "Zn", "Zn", "Zn", "Ni", "Ni", "Ni", "Ni", "Zn", "Zn", "Zn", "Zn", "Ni", "Ni", "Ni", "Ni", "Zn", "Zn", "Zn", "Zn", "Ni", "Ni", "Ni", "Ni", "Zn", "Zn", "Zn", "Zn", "Ni", "Ni", "Ni", "Ni"], "cartesian_positions_angstrom": [[-1.61, 3.077, -15.131], [1.578, 3.077, -15.131], [-1.61, 5.675, -15.11], [1.578, 5.675, -15.11], [-0.017, 4.311, -13.755], [-0.017, 9.505, -13.755], [-0.016, 7.033, -13.744], [-0.016, 1.839, -13.744], [-1.61, 5.676, -12.512], [1.578, 5.676, -12.512], [-1.604, 3.032, -12.107], [1.585, 3.032, -12.107], [-1.595, 3.229, -10.094], [1.593, 3.229, -10.094], [-1.594, 5.151, -10.04], [1.595, 5.151, -10.04], [-0.0, 2.592, -9.221], [-0.0, 7.786, -9.221], [-0.0, 0.642, -9.186], [-0.0, 5.835, -9.186], [-0.001, 3.228, -7.365], [-0.001, 8.422, -7.365], [-0.0, 10.375, -7.325], [-0.0, 5.181, -7.325], [-1.595, 5.832, -6.433], [1.593, 5.832, -6.432], [1.594, 7.79, -6.44], [-1.594, 7.79, -6.44], [1.594, 5.192, -4.587], [1.594, 3.237, -4.602], [-1.594, 5.192, -4.587], [-1.595, 3.237, -4.602], [0.0, 2.599, -3.682], [0.0, 0.642, -3.682], [0.0, 7.792, -3.682], [0.0, 5.836, -3.682], [0.0, 0.002, -1.841], [0.0, 8.433, -1.841], [0.0, 5.196, -1.841], [0.0, 3.239, -1.841], [1.594, 2.599, -0.92], [-1.594, 5.836, -0.92], [-1.594, 2.599, -0.92], [1.594, 5.836, -0.92], [-1.594, 5.196, 0.92], [-1.594, 3.239, 0.92], [1.594, 5.196, 0.92], [1.594, 3.239, 0.92], [0.0, 7.792, 1.841], [0.0, 5.836, 1.841], [0.0, 2.599, 1.841], [0.0, 0.642, 1.841], [0.0, 5.196, 3.682], [0.0, 3.239, 3.682], [0.0, 0.002, 3.682], [0.0, 8.433, 3.682], [-1.594, 2.597, 4.587], [1.594, 5.836, 4.602], [1.595, 2.597, 4.587], [-1.595, 5.836, 4.602], [1.594, 5.199, 6.441], [-1.594, 5.199, 6.441], [1.595, 3.242, 6.432], [-1.594, 3.242, 6.432], [0.001, 2.593, 7.324], [0.001, 7.787, 7.324], [-0.0, 5.834, 7.365], [-0.0, 0.64, 7.365], [0.001, 8.445, 9.186], [0.001, 3.251, 9.186], [0.0, 5.201, 9.221], [0.0, 10.395, 9.221], [-1.593, 7.759, 10.038], [1.595, 7.759, 10.038], [1.594, 5.836, 10.098], [-1.594, 5.836, 10.098], [1.592, 5.643, 12.11], [-1.596, 5.643, 12.11], [1.589, 3.092, 12.509], [-1.6, 3.091, 12.509], [-0.005, 4.446, 13.742], [-0.005, 9.64, 13.742], [-0.005, 1.725, 13.752], [-0.006, 6.919, 13.752], [-1.598, 3.087, 15.109], [1.59, 3.087, 15.109], [1.59, 5.682, 15.129], [-1.598, 5.682, 15.129], [-0.004, 4.38, 16.497], [-0.004, 6.98, 16.496], [-0.004, 9.574, 16.497], [-0.004, 1.786, 16.496], [1.591, 3.083, 17.852], [1.591, 5.68, 17.854], [-1.597, 3.083, 17.852], [-1.597, 5.68, 17.854], [-0.003, 4.38, 19.215], [-0.003, 6.977, 19.216], [-0.003, 9.574, 19.215], [-0.003, 1.783, 19.216], [1.592, 3.082, 20.578], [1.592, 5.678, 20.579], [-1.596, 3.082, 20.578], [-1.596, 5.678, 20.579], [-0.003, 4.38, 21.934], [-0.002, 6.973, 21.934], [-0.003, 9.574, 21.934], [-0.002, 1.779, 21.934]]}, "structure_relaxed_in_r2scan": {"lattice_angstrom": [[3.188, 5.194, 0.0], [-3.188, 5.194, 0.0], [0.007, -5.221, 38.439]], "species": ["Zn", "Zn", "Zn", "Zn", "Ni", "Ni", "Ni", "Ni", "Zn", "Zn", "Zn", "Zn", "N", "N", "Ga", "Ga", "Ga", "Ga", "N", "N", "N", "N", "Ga", "Ga", "N", "N", "Ga", "Ga", "Ga", "N", "Ga", "N", "Ga", "N", "Ga", "N", "Ga", "N", "Ga", "N", "Ga", "N", "Ga", "N", "Ga", "N", "Ga", "N", "Ga", "N", "Ga", "N", "Ga", "N", "Ga", "N", "Ga", "N", "Ga", "N", "Ga", "Ga", "N", "N", "Ga", "Ga", "N", "N", "N", "N", "Ga", "Ga", "Ga", "Ga", "N", "N", "Zn", "Zn", "Zn", "Zn", "Ni", "Ni", "Ni", "Ni", "Zn", "Zn", "Zn", "Zn", "Ni", "Ni", "Ni", "Ni", "Zn", "Zn", "Zn", "Zn", "Ni", "Ni", "Ni", "Ni", "Zn", "Zn", "Zn", "Zn", "Ni", "Ni", "Ni", "Ni"], "cartesian_positions_angstrom": [[-1.604, 3.126, -15.107], [1.585, 3.126, -15.107], [-1.603, 5.724, -15.088], [1.585, 5.724, -15.088], [-0.009, 4.369, -13.727], [-0.009, 9.563, -13.727], [-0.009, 7.082, -13.726], [-0.009, 1.888, -13.726], [-1.604, 5.734, -12.472], [1.585, 5.734, -12.472], [-1.601, 3.094, -12.099], [1.587, 3.094, -12.099], [-1.597, 3.232, -10.081], [1.591, 3.232, -10.081], [-1.597, 5.151, -10.04], [1.592, 5.151, -10.04], [-0.003, 2.589, -9.224], [-0.003, 7.783, -9.224], [-0.002, 0.639, -9.182], [-0.002, 5.833, -9.182], [-0.002, 3.224, -7.358], [-0.002, 8.418, -7.358], [-0.002, 10.366, -7.333], [-0.002, 5.172, -7.333], [-1.596, 5.828, -6.436], [1.593, 5.828, -6.436], [1.593, 7.785, -6.443], [-1.596, 7.785, -6.443], [1.594, 5.19, -4.592], [1.594, 3.235, -4.601], [-1.594, 5.19, -4.592], [-1.594, 3.235, -4.601], [0.0, 2.599, -3.682], [0.0, 0.642, -3.682], [0.0, 7.792, -3.682], [0.0, 5.836, -3.682], [0.0, 0.002, -1.841], [0.0, 8.433, -1.841], [0.0, 5.196, -1.841], [0.0, 3.239, -1.841], [1.594, 2.599, -0.92], [-1.594, 5.836, -0.92], [-1.594, 2.599, -0.92], [1.594, 5.836, -0.92], [-1.594, 5.196, 0.92], [-1.594, 3.239, 0.92], [1.594, 5.196, 0.92], [1.594, 3.239, 0.92], [0.0, 7.792, 1.841], [0.0, 5.836, 1.841], [0.0, 2.599, 1.841], [0.0, 0.642, 1.841], [0.0, 5.196, 3.682], [0.0, 3.239, 3.682], [0.0, 0.002, 3.682], [0.0, 8.433, 3.682], [-1.594, 2.593, 4.592], [1.594, 5.832, 4.601], [1.594, 2.593, 4.592], [-1.594, 5.832, 4.601], [1.594, 5.188, 6.442], [-1.594, 5.188, 6.442], [1.594, 3.23, 6.436], [-1.595, 3.23, 6.436], [-0.0, 2.575, 7.332], [-0.0, 7.769, 7.332], [-0.0, 5.821, 7.358], [-0.0, 0.627, 7.358], [-0.0, 8.429, 9.182], [-0.001, 3.235, 9.182], [-0.001, 5.185, 9.223], [-0.001, 10.379, 9.223], [-1.595, 7.747, 10.041], [1.594, 7.747, 10.041], [1.594, 5.827, 10.081], [-1.595, 5.827, 10.081], [1.592, 5.679, 12.098], [-1.596, 5.679, 12.098], [1.592, 3.125, 12.473], [-1.597, 3.125, 12.473], [-0.002, 4.472, 13.726], [-0.002, 9.666, 13.726], [-0.002, 1.758, 13.727], [-0.002, 6.952, 13.727], [-1.597, 3.11, 15.089], [1.592, 3.11, 15.089], [1.592, 5.707, 15.108], [-1.597, 5.707, 15.108], [-0.003, 4.398, 16.482], [-0.003, 7.007, 16.478], [-0.003, 9.592, 16.482], [-0.003, 1.813, 16.478], [1.592, 3.102, 17.851], [1.592, 5.699, 17.842], [-1.597, 3.102, 17.851], [-1.597, 5.699, 17.842], [-0.003, 4.398, 19.22], [-0.003, 6.995, 19.22], [-0.003, 9.592, 19.22], [-0.003, 1.801, 19.22], [1.592, 3.099, 20.599], [1.592, 5.696, 20.59], [-1.597, 3.099, 20.599], [-1.597, 5.696, 20.59], [-0.002, 4.403, 21.962], [-0.002, 6.988, 21.958], [-0.002, 9.597, 21.962], [-0.002, 1.794, 21.958]]}}, {"contact_face": "(100)", "contact_strains_percent": [2.1, -5.7], "area_angstrom2": 33.1, "formula": "Ga32N32Ni16Zn20", "electron_barrier_eV": 1.1, "hole_barrier_eV": 2.05, "interface_energy_J_per_m2": 1.67, "k_mesh": [6, 6, 1], "largest_force_eV_per_angstrom": 0.073, "relaxation_settled": true, "thickest_mixed_layer_angstrom": 0.0, "contact_atoms": 36, "contact_atoms_over_3.6_angstrom_from_the_semiconductors": 26, "structure_from_the_learned_potential": {"lattice_angstrom": [[3.188, 5.194, 0.0], [-3.188, 5.194, 0.0], [-0.789, 1.314, 35.598]], "species": ["Zn", "Zn", "Zn", "Zn", "Ni", "Ni", "Ni", "Ni", "Zn", "Zn", "Zn", "Zn", "Ga", "N", "Ga", "N", "N", "Ga", "N", "Ga", "Ga", "Ga", "N", "N", "N", "N", "Ga", "Ga", "Ga", "N", "Ga", "N", "Ga", "N", "Ga", "N", "Ga", "N", "Ga", "N", "Ga", "N", "Ga", "N", "Ga", "N", "Ga", "N", "Ga", "N", "Ga", "N", "Ga", "N", "Ga", "N", "Ga", "N", "Ga", "N", "Ga", "Ga", "N", "N", "N", "N", "Ga", "Ga", "Ga", "N", "Ga", "N", "N", "N", "Ga", "Ga", "Zn", "Zn", "Zn", "Zn", "Ni", "Ni", "Ni", "Ni", "Zn", "Zn", "Zn", "Zn", "Ni", "Ni", "Ni", "Ni", "Zn", "Zn", "Zn", "Zn", "Ni", "Ni", "Ni", "Ni"], "cartesian_positions_angstrom": [[1.282, 2.225, -15.019], [-1.182, 3.661, -14.998], [2.846, 4.91, -15.002], [0.448, 6.128, -14.994], [0.036, 8.105, -13.688], [-0.653, 1.753, -13.657], [0.766, 4.103, -13.623], [-1.522, 5.56, -13.356], [2.769, 4.907, -12.37], [0.568, 6.175, -12.3], [-1.308, 3.396, -12.059], [1.427, 2.407, -11.965], [-1.607, 5.206, -10.075], [1.581, 3.171, -10.09], [1.572, 5.11, -10.081], [-1.574, 3.285, -10.063], [0.002, 5.839, -9.207], [0.016, 7.798, -9.219], [-0.025, 0.633, -9.199], [-0.016, 2.589, -9.178], [-0.004, 5.183, -7.334], [-0.0, 10.371, -7.334], [0.002, 8.42, -7.363], [-0.001, 3.231, -7.342], [1.592, 5.83, -6.44], [-1.597, 5.832, -6.439], [-1.59, 7.789, -6.436], [1.592, 7.788, -6.431], [1.594, 5.192, -4.589], [1.595, 3.237, -4.601], [-1.594, 5.193, -4.588], [-1.595, 3.238, -4.599], [0.0, 2.599, -3.682], [0.0, 0.642, -3.682], [0.0, 7.792, -3.682], [0.0, 5.836, -3.682], [0.0, 0.002, -1.841], [0.0, 8.433, -1.841], [0.0, 5.196, -1.841], [0.0, 3.239, -1.841], [1.594, 2.599, -0.92], [-1.594, 5.836, -0.92], [-1.594, 2.599, -0.92], [1.594, 5.836, -0.92], [-1.594, 5.196, 0.92], [-1.594, 3.239, 0.92], [1.594, 5.196, 0.92], [1.594, 3.239, 0.92], [0.0, 7.792, 1.841], [0.0, 5.836, 1.841], [0.0, 2.599, 1.841], [0.0, 0.642, 1.841], [0.0, 5.196, 3.682], [0.0, 3.239, 3.682], [0.0, 0.002, 3.682], [0.0, 8.433, 3.682], [-1.594, 2.599, 4.589], [1.593, 5.837, 4.598], [1.595, 2.598, 4.59], [-1.593, 5.836, 4.6], [1.593, 5.198, 6.431], [-1.59, 5.2, 6.436], [-1.595, 3.243, 6.438], [1.594, 3.241, 6.44], [0.0, 0.644, 7.342], [0.003, 5.832, 7.362], [0.001, 7.784, 7.335], [-0.003, 2.597, 7.335], [-0.014, 10.394, 9.178], [-0.022, 8.438, 9.198], [0.018, 5.215, 9.22], [0.004, 3.256, 9.207], [1.616, 5.896, 10.064], [-1.606, 5.781, 10.089], [1.583, 7.818, 10.077], [-1.613, 7.721, 10.081], [-1.758, 5.023, 11.966], [1.888, 6.012, 12.059], [0.572, 3.6, 12.301], [-0.413, 7.527, 12.37], [-1.517, 2.98, 13.358], [0.772, 1.526, 13.619], [2.54, 4.37, 13.658], [0.042, 5.53, 13.687], [0.454, 3.551, 14.992], [-0.338, 7.527, 15.003], [2.014, 6.276, 14.998], [-1.898, 4.839, 15.016], [2.449, 4.277, 16.393], [0.854, 1.626, 16.403], [-1.535, 2.949, 16.449], [0.065, 5.546, 16.402], [-1.935, 4.895, 17.801], [-0.337, 7.496, 17.796], [0.471, 3.598, 17.782], [2.04, 6.197, 17.819], [2.454, 4.243, 19.196], [0.862, 1.652, 19.15], [-1.536, 2.975, 19.21], [0.058, 5.522, 19.188]]}, "structure_relaxed_in_r2scan": {"lattice_angstrom": [[3.188, 5.194, 0.0], [-3.188, 5.194, 0.0], [-0.782, 1.299, 35.617]], "species": ["Zn", "Zn", "Zn", "Zn", "Ni", "Ni", "Ni", "Ni", "Zn", "Zn", "Zn", "Zn", "Ga", "N", "Ga", "N", "N", "Ga", "N", "Ga", "Ga", "Ga", "N", "N", "N", "N", "Ga", "Ga", "Ga", "N", "Ga", "N", "Ga", "N", "Ga", "N", "Ga", "N", "Ga", "N", "Ga", "N", "Ga", "N", "Ga", "N", "Ga", "N", "Ga", "N", "Ga", "N", "Ga", "N", "Ga", "N", "Ga", "N", "Ga", "N", "Ga", "Ga", "N", "N", "N", "N", "Ga", "Ga", "Ga", "N", "Ga", "N", "N", "N", "Ga", "Ga", "Zn", "Zn", "Zn", "Zn", "Ni", "Ni", "Ni", "Ni", "Zn", "Zn", "Zn", "Zn", "Ni", "Ni", "Ni", "Ni", "Zn", "Zn", "Zn", "Zn", "Ni", "Ni", "Ni", "Ni"], "cartesian_positions_angstrom": [[1.291, 2.244, -15.035], [-1.184, 3.663, -15.011], [2.84, 4.919, -15.004], [0.464, 6.14, -14.994], [0.038, 8.115, -13.68], [-0.635, 1.783, -13.658], [0.76, 4.095, -13.615], [-1.51, 5.573, -13.396], [2.781, 4.936, -12.378], [0.582, 6.174, -12.311], [-1.321, 3.42, -12.062], [1.434, 2.402, -11.967], [-1.608, 5.22, -10.049], [1.577, 3.17, -10.087], [1.576, 5.121, -10.116], [-1.575, 3.305, -10.063], [0.012, 5.849, -9.199], [0.016, 7.808, -9.224], [-0.033, 0.643, -9.186], [-0.019, 2.6, -9.181], [0.001, 5.186, -7.341], [-0.004, 10.372, -7.338], [0.002, 8.423, -7.356], [-0.001, 3.236, -7.335], [1.593, 5.833, -6.435], [-1.596, 5.832, -6.439], [-1.591, 7.789, -6.438], [1.592, 7.791, -6.432], [1.594, 5.191, -4.592], [1.595, 3.237, -4.598], [-1.594, 5.193, -4.594], [-1.595, 3.239, -4.595], [0.0, 2.599, -3.682], [0.0, 0.642, -3.682], [0.0, 7.792, -3.682], [0.0, 5.836, -3.682], [0.0, 0.002, -1.841], [0.0, 8.433, -1.841], [0.0, 5.196, -1.841], [0.0, 3.239, -1.841], [1.594, 2.599, -0.92], [-1.594, 5.836, -0.92], [-1.594, 2.599, -0.92], [1.594, 5.836, -0.92], [-1.594, 5.196, 0.92], [-1.594, 3.239, 0.92], [1.594, 5.196, 0.92], [1.594, 3.239, 0.92], [0.0, 7.792, 1.841], [0.0, 5.836, 1.841], [0.0, 2.599, 1.841], [0.0, 0.642, 1.841], [0.0, 5.196, 3.682], [0.0, 3.239, 3.682], [0.0, 0.002, 3.682], [0.0, 8.433, 3.682], [-1.594, 2.598, 4.594], [1.593, 5.838, 4.594], [1.594, 2.596, 4.592], [-1.593, 5.836, 4.597], [1.591, 5.199, 6.432], [-1.592, 5.197, 6.438], [-1.597, 3.241, 6.438], [1.592, 3.242, 6.434], [-0.001, 0.646, 7.335], [0.002, 5.834, 7.356], [-0.006, 7.782, 7.338], [-0.0, 2.596, 7.339], [-0.02, 10.402, 9.181], [-0.036, 8.445, 9.186], [0.015, 5.222, 9.224], [0.009, 3.263, 9.194], [1.612, 5.915, 10.063], [-1.611, 5.78, 10.086], [1.579, 7.83, 10.047], [-1.618, 7.733, 10.115], [-1.752, 5.003, 11.963], [1.871, 6.021, 12.062], [0.584, 3.582, 12.309], [-0.407, 7.537, 12.376], [-1.509, 2.981, 13.394], [0.765, 1.502, 13.614], [2.56, 4.385, 13.656], [0.036, 5.524, 13.678], [0.472, 3.548, 14.992], [-0.341, 7.522, 15.002], [2.011, 6.262, 15.008], [-1.89, 4.843, 15.034], [2.452, 4.267, 16.404], [0.86, 1.629, 16.412], [-1.531, 2.943, 16.438], [0.074, 5.54, 16.411], [-1.926, 4.892, 17.807], [-0.331, 7.49, 17.802], [0.47, 3.592, 17.797], [2.056, 6.194, 17.823], [2.463, 4.236, 19.202], [0.873, 1.648, 19.178], [-1.53, 2.966, 19.214], [0.067, 5.525, 19.199]]}}], "notes_on_the_results": {"notes": ["the search could add or remove atoms at the chemical potentials given, as if from a reservoir, and the interface energy includes what that gained; had the two crystals been their only source, with pure elements left over, the same cells would give 1.95 J/m², or less if those elements reacted in turn"]}, "run_times": ["structure search with the learned potential PET-MAD, 3 runs (100 to 159 atoms): 754 to 795 s each on 16 vCPUs (AMD EPYC).", "r²SCAN relaxation in our DFT code, 3 runs (100 to 159 atoms): 219 to 355 s each on 16 vCPUs (AMD EPYC).", "r²SCAN single point in our DFT code (159 atoms): 939 s on 16 vCPUs (AMD EPYC).", "r²SCAN single point in our DFT code, 2 runs (100 to 108 atoms): 135 to 150 s each on 16 vCPUs (AMD EPYC)."]}